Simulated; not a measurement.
{"formula": "C6H5BrN2", "space_group": "P2_1/c", "property": "refractive index and optical absorption", "method": {"name": "r²SCAN+rVV10 by independent particles, moved to HSE06's gap, without excitons, local fields, phonons or spin–orbit coupling", "program": "dft", "known_error": "In our tests on three crystals of molecules or rare-gas atoms the refractive index was 6 to 9% too high, partly because their relaxed cells are denser than the measured ones."}, "notes": ["Local fields, which are strong in a molecule or a molecular ion, would lower the index most along its bonds, and can halve the birefringence.", "The onsets rest on HSE06's gap, which is too narrow in such crystals, and leave out excitons, which lower a real edge and so take back much of that error, or reverse it. In our two tests, that gap lay 0.3 and 0.4 eV above the measured edge of absorption."], "caution": "Some of these results are doubtful; see the notes after them.", "structure": {"cell": {"a": 7.198, "b": 12.221, "c": 8.537, "beta": 118.67}, "sites": [["C", "4e", 0.0705, 0.1424, 0.4593], ["C", "4e", 0.0986, 0.6824, 0.2043], ["C", "4e", 0.1425, 0.7052, 0.7258], ["C", "4e", 0.2215, 0.6091, 0.3399], ["C", "4e", 0.3089, 0.67, 0.8842], ["C", "4e", 0.3878, 0.6496, 0.4946], ["H", "4e", 0.0477, 0.6473, 0.6213], ["H", "4e", 0.1889, 0.5223, 0.3271], ["H", "4e", 0.3538, 0.5847, 0.9124], ["H", "4e", 0.4888, 0.5987, 0.6072], ["H", "4e", 0.4548, 0.209, 0.3691], ["N", "4e", 0.2025, 0.1103, 0.5943], ["N", "4e", 0.4245, 0.7426, 0.0119], ["Br", "4e", 0.2832, 0.0864, 0.1736]], "relaxed_in": "r²SCAN+rVV10", "starting_structure": "a measured one from the Crystallography Open Database"}, "values": {"refractive_index_at_long_wavelengths": 1.84, "electronic_permittivity": 3.4, "refractive_index_at_589_nm": 1.94, "refractive_index_at_589_nm_by_polarisation": {"at 28° from a": 1.69, "along b": 1.98, "at 57° from c": 2.11}, "birefringence_at_long_wavelengths": 0.394, "birefringence_at_589_nm": 0.421, "abbe_number": null, "onset_of_direct_absorption_at_1_per_μm_eV": 2.72, "onset_above_band_gap_eV": 0.05, "onset_of_direct_absorption_at_10_per_μm_eV": 2.99, "direct_absorption_at_589_nm_per_μm": 0, "efficiency_of_an_ideal_solar_cell_0.5_μm_thick_by_direct_absorption_percent": 7.9}, "ground_state": {"method": "r²SCAN+rVV10", "program": "dft", "energy_above_hull_meV_per_atom": 300, "magnetic_order": "none"}, "notes_on_the_results": {"notes": ["Every transition is moved up by 0.77 eV, which makes the least direct gap 2.67 eV, as in HSE06. That is also its band gap.", "The transition across r²SCAN+rVV10's least direct gap, at Γ, is weak: its Kane energy 2|p|²/m is 0.01 eV, as a mean over polarisations. The first transition at that point whose mean Kane energy is 1 eV or more lies 2.53 eV higher.", "Some polarisation reaches 1 per μm at 2.70 eV, and at 2.86 eV all of them do, a spread of 0.16 eV. The first polarisation lies at 16° from a and the last perpendicular to the ab plane, 72° apart.", "Up to 10 eV, the mean ε₂, smoothed by 0.1 eV, has peaks of 2.1 at 3.1 eV, 4.4 at 5.2 eV, 2.9 at 6.9 eV and 5.4 at 9.2 eV.", "The mean index rises by 0.1246 from 656 to 486 nm, for an Abbe number of 7.5, which doesn't count, since the crystal absorbs at or near those wavelengths.", "Sunlight (AM1.5G) offers 4.3 mA/cm² above the band gap of 2.67 eV, of which a film 500 nm thick on a mirror, with no reflection at its front, absorbs 3.6. With only the radiative loss of a perfect absorber with that gap, a film's efficiency would be 7.9%.", "Spin–orbit coupling, which is left out, narrows the band gap by 0.07 eV, and may move the onsets by as much.", "The remaining notes are on the crystal's structure and ground state.", "In our tests on crystals of molecules, so narrow a gap in r²SCAN+rVV10 was typically 25 to 40% narrower than HSE06's, which may itself be too narrow."]}, "run_times": {"this_property": ["HSE06 single point with band energies (56 atoms, 18 k-points, bands at 6 k-points): 47 s on 32 vCPUs (Intel Xeon).", "r²SCAN+rVV10 single point with independent-particle optics (56 atoms, 32 k-points, 242 bands, k·p interpolation between the k-points): 70 s on 16 vCPUs (Intel Xeon).", "r²SCAN+rVV10 single point with independent-particle optics (56 atoms, 32 k-points, 1 k-point for the optics, 76 empty bands): 41 s on 16 vCPUs (Intel Xeon).", "Together these used 55 vCPU-minutes."]}}